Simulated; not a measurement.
{"formula": "AlAsO4", "space_group": "I-4", "property": "Raman spectrum", "method": {"name": "harmonic modes at Γ, from force constants, Born charges and Raman tensors by perturbation theory in r²SCAN, with Placzek's formula for a powder's areas at 532 nm and 300 K, off resonance", "program": "The DFT code, with our own scripts for the modes, their symmetries and their areas", "known_error": "In our tests on 40 insulators, half of 110 measured Raman lines were met within 1.4%, and nine in ten within 7%; the line of largest area was the one that is measured strongest in 8 of 10 crystals (whose spectra we took from memory), and no efficiency was set against a measured one."}, "notes": ["Strongest means of largest area. Widths aren't calculated, and a narrow line may stand taller.", "Only a few kinds of bond are examined in naming a mode's motion, so it may also stretch others.", "Stability away from Γ wasn't calculated.", "The remaining notes are on the crystal's structure and ground state.", "A real form can lie above another if it is made at high pressure or temperature. DFT can also misrank two forms, as r²SCAN puts rutile above anatase, and hcp Co above bcc.", "The gap in r²SCAN is typically 20 to 30% too narrow, by our tests."], "caution": "The crystal's structure or ground state is in some doubt; see the notes after the results.", "values": {"lines_allowed_by_symmetry": 11, "strongest_line_cm-1": 359, "strongest_line_percent_of_area": 50, "strongest_line_efficiency_1e-9_per_cm_per_sr": 100, "total_efficiency_1e-9_per_cm_per_sr": 200, "lines": [{"frequency_cm-1": 141, "symmetry": "E", "area_percent_of_strongest": 16, "kinetic_energy_and_motion": "O 97%"}, {"frequency_cm-1": 303, "symmetry": "A", "area_percent_of_strongest": 9, "kinetic_energy_and_motion": "O 100%"}, {"frequency_cm-1": 337, "symmetry": "B", "area_percent_of_strongest": 4, "kinetic_energy_and_motion": "O 76%, As 15%"}, {"frequency_cm-1": 359, "symmetry": "A", "area_percent_of_strongest": 100, "kinetic_energy_and_motion": "O 100%"}, {"frequency_cm-1": 359, "symmetry": "E", "area_percent_of_strongest": 7, "kinetic_energy_and_motion": "O 47%, Al 27%, As 25%"}, {"frequency_cm-1": 367, "symmetry": "B", "area_percent_of_strongest": 3, "kinetic_energy_and_motion": "O 65%, Al 24%"}, {"frequency_cm-1": 585, "symmetry": "B", "area_percent_of_strongest": 2, "kinetic_energy_and_motion": "Al 46%, O 35%, As 19%"}, {"frequency_cm-1": 613, "symmetry": "E", "area_percent_of_strongest": 5, "kinetic_energy_and_motion": "Al 48%, O 33%, As 19%"}, {"frequency_cm-1": 919, "symmetry": "B", "area_percent_of_strongest": 4, "kinetic_energy_and_motion": "O 85%; stretches As–O and Al–O"}, {"frequency_cm-1": 935, "symmetry": "E", "area_percent_of_strongest": 8, "kinetic_energy_and_motion": "O 84%; stretches As–O and Al–O"}, {"frequency_cm-1": 980, "symmetry": "A", "area_percent_of_strongest": 42, "kinetic_energy_and_motion": "O 100%; stretches As–O and Al–O"}], "optical_modes_by_where_symmetry_allows_them": {"Raman": "3A", "Raman and infrared": "4B + 4E"}, "mean_electronic_permittivity": 2.3}, "structure": {"cell": {"a": 5.088, "c": 7.556}, "sites": [["Al", "2a", 0, 0, 0], ["As", "2c", 0, 0.5, 0.25], ["O", "8g", 0.1268, 0.2587, 0.126]], "relaxed_in": "r²SCAN", "starting_structure": "a calculated one from the Materials Project"}, "ground_state": {"method": "r²SCAN", "program": "dft", "energy_above_hull_meV_per_atom": 13, "magnetic_order": "none"}, "notes_on_the_results": {"notes": ["In the vibration at 359 cm⁻¹, with the largest move of an atom taken as 0.1 Å, the first-order changes of length include +0.03 Å for As–O (1.67 Å long) and +0.05 Å for Al–O (1.75 Å long).", "Polar modes are given at their transverse frequencies, with only the Raman area that is scattered within about 15 cm⁻¹ of those. Their longitudinal and oblique waves scatter at other frequencies, up to 1036 cm⁻¹, and are left out of the lines, the total and the shares.", "The remaining notes are on the crystal's structure and ground state.", "The crystal lies 13 meV per atom above another structure of this formula, a measured one (COD 9008401) in space group P3_221."]}, "run_times": {"this_property": ["r²SCAN DFPT Γ-point phonons, permittivity and Born charges with their ground state (6 atoms, 5×5×5 k-mesh, further k-points of its own for the field's response): 10 s on 16 vCPUs (AMD EPYC).", "r²SCAN DFPT Raman tensors and χ⁽²⁾ with their ground state (6 atoms, 3×3×3 k-mesh, 5×5×5 k-mesh for the density and further k-points of its own for the field's response): 11 s on 16 vCPUs (AMD EPYC).", "Together these used 5.6 vCPU-minutes."]}}